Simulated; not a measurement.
{"formula": "V4Cr5Al", "space_group": "P4/mmm", "property": "optical response and colour of a metal", "method": {"name": "r²SCAN", "program": "dft", "known_error": "In our tests on 21 metals, its reflectance near 633 nm missed the measured one by 4 percentage points in the median, but by 19 to 28 in copper, TiN and AuAl₂, and in an earlier test by 38 in VN."}, "notes": ["The spectrum is that of independent particles, without local fields or spin–orbit coupling. The free electrons' damping isn't calculated, but taken as 0.1 eV. The transitions between bands are smeared by 0.1 eV, and their lifetimes, which would smooth peaks and dips, are left out.", "A reflectance is a flat surface's at normal incidence, and the colour is that of its mirror reflection in daylight. They and ε are means over polarisations. The film is free-standing and has that mean ε, and the sunlight is AM1.5G. The sphere is far smaller than the wavelength, and a value for a range is a mean over photon energy.", "These are the figures of the magnetic order that is given, and can change much with that order. The plasma energy and colour can be far off if the moments are false.", "The lowest plasmon is taken as the first energy at which ε₁ rises through zero with an ε₂ under 2, or under 5 if that zero is sharp. The strongest peak of energy loss can lie far higher. Over 8 eV ε₁ often grazes zero, so the plasmon can be many eV wide, and another zero could have counted. Its energy hasn't been tested against measurement.", "The remaining notes are on the crystal's structure and ground state.", "r²SCAN puts the magnetic metals Cr, Fe and Co too low in energy beside many of their compounds, so one that has been made can seem unstable, most of all where that element is among its competing phases.", "r²SCAN can give a metal moments that are too large, or that the real one lacks, and can choose the wrong order."], "values": {"unscreened_plasma_energy_of_free_electrons_eV": 4.49, "least_unscreened_plasma_energy_over_polarisations_eV": 2.2, "polarisation_of_plasmon_and_onset": "across c", "lowest_plasmon_eV": 16.84, "interband_onset_eV": null, "reflectance_percent": {"450 nm": 56, "550 nm": 53, "633 nm": 49, "650 nm": 48}, "permittivity_at_633_nm": {"ε1": 17, "ε2": 20}, "interband_ε2": {"0.5 eV": 56, "0.75 eV": 28, "1 eV": 13, "1.25 eV": 10, "1.5 eV": 15, "2 eV": 20, "3 eV": 30, "5 eV": 9.1}, "colour_CIELAB": {"L*": 77, "a*": -2, "b*": -4, "C*": 4}, "sunlight_absorbed_by_an_opaque_piece_percent": 46, "daylight_through_a_10_nm_film_percent": 17, "width_of_hyperbolic_range_eV": 0.0, "absorption_of_a_small_sphere_in_water_um2_per_um3": {"400 to 700 nm": 7.2, "700 to 1350 nm": 6.2}, "mean_interband_ε2_from_800_to_2500_nm": 21}, "structure": {"cell": {"a": 2.974, "c": 14.853}, "sites": [["V", "2g", 0, 0, 0.0981], ["V", "2g", 0, 0, 0.2968], ["Cr", "1c", 0.5, 0.5, 0], ["Cr", "2h", 0.5, 0.5, 0.1978], ["Cr", "2h", 0.5, 0.5, 0.3928], ["Al", "1b", 0, 0, 0.5]], "relaxed_in": "r²SCAN", "starting_structure": "a calculated one from the Alexandria database"}, "ground_state": {"method": "r²SCAN", "program": "dft", "energy_above_hull_meV_per_atom": 89, "magnetic_order": "ferrimagnetic"}, "notes_on_the_results": {"notes": ["The free electrons' plasma energy is 4.49 eV (5.3 across c and 2.2 along c). The plasmon is given for light polarised across c, where the crystal conducts best. That polarisation's ε₁ first rises through zero at 1.14 eV, but with an ε₂ of 11 that is too damped to count as a plasmon. The lowest zero that is sharp, or has little loss, is the plasmon at 16.84 eV.", "Up to 8 eV, the mean ε₂ of the transitions between bands has local peaks of 30 at 2.9 eV and 5.8 at 7.4 eV. For light polarised across c, the ε₂ of the transitions between bands is already over 1 at 0.3 eV, the lowest energy that is looked at, so no onset is given. A clear window, in which it stays under 1 just above the plasmon, is looked for only where the plasmon lies under 5 eV.", "At 633 nm, depending on the polarisation, it reflects 48% across c and 51% along c, a contrast of 3 points.", "Between 0.5 and 5 eV, a small sphere of it in water absorbs with its most prominent peak at 1.13 eV, where its cross-section for each volume is 10 μm² per μm³ and ε is −0.44 + 11i for the polarisation that absorbs most. By 5 eV that cross-section has risen further, to 42. The sphere's plasmon needs ε₁ near −3.5 and a small ε₂.", "From 0.3 eV, the lowest energy that is looked at, to 0.45 eV, ε₁ is negative for one polarisation and positive for another, and that is the widest of several such stretches. But to count as hyperbolic it has to be larger in size than ε₂ in both, and no such range is 0.05 eV wide. Within that stretch it comes nearest at 0.30 eV, where ε is −284 + 154i across c and 19 + 174i along c."]}, "run_times": {"this_property": ["r²SCAN single point with independent-particle optics (10 atoms, 676 k-points, 338-point k-mesh for the optics, 153 bands, k·p interpolation between the k-points, spin-polarised): 4.5 min on 4 vCPUs (Intel Xeon)."]}}